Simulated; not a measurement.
{"formula": "Pd2Se3", "space_group": "Pmmn", "property": "spin–orbit splittings at the band edges", "method": {"name": "r²SCAN with spin–orbit coupling", "program": "dft", "known_error": "In our tests on 11 semiconductors with no atom heavier than tellurium, r²SCAN's split-off energies were typically 5% under the measured ones (in Carrier and Wei, arXiv:cond-mat/0403409), while its gaps are usually too narrow, and its spin splittings have had only one test against measurement (Sakano et al., arXiv:1205.3005)."}, "notes": ["The bands, and so the gap, were made self-consistent with spin–orbit coupling, with no atom moved.", "The crystal has an inversion, which with time reversal keeps every level twofold, so no band's spins are split.", "Coordinates of k are in the reciprocal axes of the conventional cell."], "caution": "The crystal's structure or ground state is in some doubt; see the notes after the results.", "structure": {"origin_choice": 2, "cell": {"a": 5.894, "b": 5.995, "c": 6.701}, "sites": [["Pd", "4c", 0, 0, 0], ["Se", "2a", 0.25, 0.25, 0.2043], ["Se", "4e", 0.25, 0.0516, 0.7129]], "relaxed_in": "r²SCAN+rVV10", "starting_structure": "a calculated one from the Open Quantum Materials Database"}, "values": {"r²SCAN_gap_without_the_coupling_eV": 0.15, "r²SCAN_gap_with_the_coupling_eV": 0.14, "valence_top_at": "Γ", "conduction_bottom_at": "near k = (0.5, 0.46, 0.5)", "valence_spin_splitting_meV": 0, "valence_spin_splitting_coefficient_α_eV_Å": 0, "conduction_spin_splitting_meV": 0, "conduction_spin_splitting_coefficient_α_eV_Å": 0}, "ground_state": {"method": "r²SCAN+rVV10", "program": "dft", "energy_above_hull_meV_per_atom": 35, "magnetic_order": "none"}, "notes_on_the_results": {"notes": ["Without the coupling, neither edge is a threefold level that lies clear of the other bands, so no split-off energy is given.", "The remaining notes are on the crystal's structure and ground state.", "In r²SCAN+rVV10, a gap as narrow as this crystal's is often half the real one, or less."]}, "run_times": {"this_property": ["r²SCAN single point (10 atoms, 36 k-points): 6 s on 4 vCPUs (Intel Xeon Platinum 8375C).", "r²SCAN single point (10 atoms, 180 k-points): 10 s on 4 vCPUs (Intel Xeon 6975P-C).", "r²SCAN single point with band energies (10 atoms, 96 k-points, bands at 127 k-points): 3 s on one H100 GPU.", "r²SCAN single point with band energies (10 atoms, 96 k-points, bands at 8 k-points): 14 s on 4 vCPUs (Intel Xeon 6975P-C).", "r²SCAN+SOC single point with band energies (10 atoms, 72 k-points, with a search for the band edges over many further k-points): 13 s on 16 vCPUs (AMD EPYC).", "Together these used 5.5 vCPU-minutes and 3 s of an H100."]}}